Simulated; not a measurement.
{"reaction": "[MoO₂F₂(H₂O)₂] + e⁻ ⇌ [MoOF₂(OH)₂]⁻ + H₂O", "what": "Reduction of Mo(VI) with 2 × fluoride, at a net charge of 0, to Mo(V), with no proton", "ligand": {"name": "fluoride", "as_a_neutral_molecule": "HF", "SMILES_without_its_movable_protons,_and_with_its_donors_numbered": "[F-:1]"}, "about": "An equilibrium in water at 25 °C and infinite dilution, of the sort that decides what wet etches, cleans and polishes dissolve and keep in solution. A complex here has one central atom, and is given in its lowest form found, with whatever number of bound waters that has. Ions and ligands are crossed to fill series, so many of these species would really precipitate, polymerise or react further, or form too slowly to be seen, and none of that is considered.", "series": ["Reduction of M(VI) with 2 × fluoride, at a net charge of 0, to M(V), with no proton", "Reduction of Mo(VI) with 2 × L, at a net charge of 0, to Mo(V), with no proton", "Reduction of Mo(VI) with n × fluoride, at a net charge of 0, to Mo(V), with no proton", "Reduction of Mo(VI) with 2 × fluoride, at a net charge of q, to Mo(V), with no proton"], "method": {"solvent": "There are two models of the water, both inside a continuum. The fuller one gives each solute 12 explicit outer waters, beyond any that are bound to its centre. The other has no outer waters. The continuum has no hydrogen bonds, and hydrates small or highly charged ions too weakly, so without outer waters a reaction that neutralises charge is often too favourable by many powers of ten.", "structures": "The learned potential OrbMol-v2, with a cheap continuum and corrections from DFT, searched the number of bound waters, the donors, the protons' places, the shape and the conformation. The lowest forms were then relaxed in B3LYP-D4 by PySCF, in C-PCM water with SMD's radii, with def2-SVP on H to F, def2-TZVP on heavier atoms (less the main groups' f functions), and diffuse functions on N, chalcogens and halogens. They were ranked by their free energy in ωB97M-V, the main method, less 8 kJ/mol for each bound water, which is our estimate of its gain from outer waters. The lowest was given outer waters, as were any close second and any likely form with one or two more bound waters, which may last only among outer ones. The lowest of those was then taken, by that method and the potential's vibrations, or by DFT's own where those were in doubt. It's used in every method. The model with no outer waters uses the form from which that cluster was begun, which needn't be its own lowest. Except under its clusters, a species is described below as it is with no outer waters.", "outer_waters": "The learned potential searched about 250 arrangements of the outer waters on that form, and B3LYP-D4 relaxed the whole of the likeliest cluster in which the solute keeps its protons and ligands. Its vibrations are from one-sided differences of DFT's forces, less the potential's estimate of their anharmonic error. A solute X has the chemical potential of X(H₂O)₁₂, less that of (H₂O)₁₂ at a twelfth of the liquid's concentration. One minimum so stands for the liquid's many arrangements. Bound waters may come off as it relaxes, which leaves more than 12 outer ones, and those further ones are subtracted at water's own chemical potential. The solute's conformation isn't searched again among the waters, so it may keep an inner hydrogen bond that they would really open. A free ligand, or an ion with only water's ligands, usually has the mean of two or three independent searches. Any CCSD(T) value with outer waters is ωB97M-V's, plus what CCSD(T) changes in the reaction without them, in which each proton is for this counted as H₃O⁺ less H₂O. There is none if a species has another form among the waters.", "free_energies": "All methods share the terms for nuclear motion: a rigid rotor with B3LYP-D4's unscaled harmonic vibrations, from differences of its forces, with Grimme's free-rotor entropy for modes under about 100 cm⁻¹. Small imaginary wavenumbers, which waters' nearly free turns often give, count as real. The terms include the spin's multiplicity and the symmetry number, which for a complex and its clusters is that of its donors on the nearest ideal polyhedron, halved if it's chiral and its ligand isn't. A linear complex has the whole molecule's, if that is larger. Other forms, conformers and orbital degeneracy aren't counted. Solutes are at 1 mol/L, and water is the pure liquid.", "stand_ins": "So it searched again, with a closed-shell element standing in for the centre, for the outer waters of [MoO₂F₂(H₂O)₂], and for the forms and outer waters of [MoOF₂(OH)₂]⁻. DFT relaxed both results with the real element, and the second was taken if it was clearly lower or a new form.", "energies": "Final energies are single points by PySCF, in the def2-TZVPD basis with density fitting, in SMD's continuum of water at 25 °C, with SMD18's radii for Br and I and at least 2 Å for each metal. Elements past Kr have def2's scalar-relativistic core potentials, and there is no other relativity, no spin–orbit coupling and no counterpoise correction. The second continuum is C-PCM, with 1.2 times the van der Waals radii (1.32 Å for H, and at least 2.4 Å for metals) and no surface tensions. The values in a vacuum are on the same structures. There most ions with two or more negative charges don't bind their last electrons, which only the basis holds in. Open shells are unrestricted. Several fillings of the centre's open shell were tried where its levels lie close.", "water": "With outer waters, a water molecule's chemical potential is the step from (H₂O)₁₂ to (H₂O)₁₃, by the means of about 16 searches of each. Without them, it's that of one molecule in the continuum, at 55.34 mol/L.", "protons": "With outer waters, the proton's chemical potential is calculated, as the step from (H₂O)₁₂ to H⁺(H₂O)₁₂. Without them it isn't calculated: its hydration free energy is −1112.5 kJ/mol, which Tissandier and colleagues derived from measurements (as given by Kelly, Cramer and Truhlar, J. Phys. Chem. B 111, 408).", "electrons": "The electron is at the standard hydrogen electrode, with H₂ gas at 1 bar calculated in the same method.", "properties": "Charges, spins and Wiberg's bond orders are of ωB97M-V's orbitals in SMD, in intrinsic atomic orbitals that are built on the free atoms' Hartree–Fock orbitals. The frontier levels are that calculation's too, where the lowest empty one is often a diffuse state, and the dipole is about the centre of mass.", "tests": "Of 464 species that were searched again with twice the starts, 13 came out over 14 kJ/mol lower with outer waters, which is 2.5 powers of ten in a constant, and 13 as much higher. The largest fall was 25 kJ/mol. Of 925 searches of outer waters on ions that had several, 1 ended over 25 kJ/mol above their middle one, or the lower of two. Such a stray is left out, but wouldn't be noticed in a complex with a ligand, which nearly always has only one. In 189 reactions with no outer waters, ωB97M-V/def2-QZVPPD was 2.9 kJ/mol from the main method on average (4.2% of their free energies' mean size). In 189 reactions with no outer waters, ωB97M-V by Psi4 was 0.9 kJ/mol from the main method on average (1.3% of their free energies' mean size).", "runs": "The runs below include those on rival forms, whose warnings needn't apply to the forms that are used."}, "results": [{"model": "with 12 outer waters", "equation": "[MoO₂F₂(H₂O)₂] + e⁻ ⇌ [MoOF₂(OH)₂]⁻ + H₂O", "known_error": "Against 76 potentials that were measured, or follow from measured constants, ωB97M-V's values with 12 outer waters were 0.20 V off on average (34% of their mean size), with a mean error of +0.12. The other methods' average misses were: PBE0-D3(BJ) 0.19, r²SCAN-D4 0.31, CCSD(T) 0.08 (on 12). Between like-charged cases that differ only in the ion or the ligand, the 104 changes were off by 35% of their measured mean size, and 96% of the 83 of 0.2 V or more had the right sign. Within one oxidation state, the 46 changes were off by 14% of their measured mean size, and 100% of the 35 of 0.2 V or more had the right sign. The check of ωB97M-V, whose marks were 0.3 V, 50% and 85%, was passed. For the 5 with this case's charges, the mean error was +0.05, with a standard deviation of 0.33. Too few have this ion or this ligand to give an error for those.", "scatter": "Independent searches of one solute's outer waters scatter by about 6 kJ/mol, which here is a standard deviation of about 0.08 in the value.", "standard potential against the hydrogen electrode, in V": {"ωB97M-V": 0.11, "PBE0-D3(BJ)": 0.18, "r²SCAN-D4": -0.3}, "agreement": "The 3 methods differ in sign, and span 0.48, or 436% of ωB97M-V's value. They share the structures and the model of the water, whose errors aren't in that spread."}, {"model": "with no outer waters", "equation": "[MoO₂F₂(H₂O)₂] + e⁻ ⇌ [MoOF₂(OH)₂]⁻ + H₂O", "known_error": "Against 76 potentials that were measured, or follow from measured constants, ωB97M-V's values with no outer waters were 0.47 V off on average (83% of their mean size), with a mean error of +0.43. The other methods' average misses were: PBE0-D3(BJ) 0.36, r²SCAN-D4 0.27, LC-ωPBE-D3(BJ) 0.44, CCSD(T) 0.29 (on 12). Between like-charged cases that differ only in the ion or the ligand, the 104 changes were off by 29% of their measured mean size, and 99% of the 83 of 0.2 V or more had the right sign. Within one oxidation state, the 46 changes were off by 18% of their measured mean size, and 100% of the 35 of 0.2 V or more had the right sign. The check of ωB97M-V, whose marks were 0.3 V, 50% and 85%, was missed. For the 5 with this case's charges, the mean error was +0.32, with a standard deviation of 0.23. Too few have this ion or this ligand to give an error for those.", "standard potential against the hydrogen electrode, in V": {"ωB97M-V": 0.35, "PBE0-D3(BJ)": 0.14, "r²SCAN-D4": -0.22, "LC-ωPBE-D3(BJ)": 0.3}, "agreement": "The 4 methods differ in sign, and span 0.57, or 163% of ωB97M-V's value. They share the structures and the model of the water, whose errors aren't in that spread.", "in_another_continuum": {"ωB97M-V in C-PCM": 0.36}}], "free_energy's_parts_kJ_per_mol, with H₂ as the reductant": {"ωB97M-V energy in a vacuum": 1289.9, "ωB97M-V SMD solvation": -159.1, "the protons' cited hydration": -1112.5, "B3LYP-D4 nuclear motion, with spin and symmetry": -51.9, "total with no outer waters": -33.6, "ωB97M-V change to the model with outer waters": 22.7, "total with 12 outer waters": -10.9}, "species": [{"species": "[MoO₂F₂(H₂O)₂]", "spin": "singlet", "coordination_number": 6, "shape": "distorted octahedral", "opposite_each_other": ["H₂O and O", "H₂O and O"], "bonds_to_the_centre": [{"donor": "F", "B3LYP-D4_lengths_Å": [1.904, 1.906], "ωB97M-V_bond_orders": [0.6, 0.59]}, {"donor": "O", "B3LYP-D4_lengths_Å": [1.692, 1.693], "ωB97M-V_bond_orders": [1.79, 1.79]}, {"donor": "H₂O", "B3LYP-D4_lengths_Å": [2.322, 2.357], "ωB97M-V_bond_orders": [0.2, 0.18]}], "ωB97M-V_charges_e": {"Mo": 1.98, "F, on average": -0.55, "O, on average": -0.57, "H₂O, on average": 0.13}, "most_positive_proton": {"on": "O", "ωB97M-V_charge_e": 0.439, "B3LYP-D4_bond_length_Å": 0.972}, "ωB97M-V_levels_eV": {"highest filled": -11.383, "lowest empty": -0.14}, "ωB97M-V_dipole_D": 11.1, "ωB97M-V_SMD_solvation_energy_kJ_per_mol": -124.9, "B3LYP-D4_zero_point_energy_kJ_per_mol": 156.8, "symmetry_number": 2, "searched": {"relaxations by the learned potential": 264, "constitutions ranked by DFT": 16, "forms that DFT began to relax": 6}, "other_forms": [{"form": "[MoO₂F₂(H₂O)]", "spin": "singlet", "shape": "trigonal bipyramidal", "donors": {"F": 2, "O": 2, "H₂O": 1}, "free_energy_above_it_with_no_outer_waters_kJ_per_mol": {"ωB97M-V": 14.9, "PBE0-D3(BJ)": 10.2, "r²SCAN-D4": 17.0, "LC-ωPBE-D3(BJ)": 11.3}}], "B3LYP-D4_harmonic_wavenumbers_cm⁻¹": "93 95 138 160 161 202 212 223 262 278 281 291 366 394 474 573 577 604 611 938 1005 1576 1583 3742 3744 3817 3818", "B3LYP-D4_atoms_Å": "Mo 0.000 0.000 0.000; F 0.289 -1.870 -0.228; F 0.604 1.781 -0.299; O -1.603 0.121 -0.529; O -0.108 0.038 1.689; O 2.313 -0.199 0.054; O 0.561 -0.059 -2.289; H 2.691 -1.031 -0.276; H 2.834 0.513 -0.354; H 0.039 -0.687 -2.815; H 1.490 -0.251 -2.500", "its_clusters_with_outer_waters": [{"hydrogen_bonds_given_to_the_outer_waters": 4, "hydrogen_bonds_taken_from_them": 4, "ωB97M-V_charge_on_them_e": 0.18, "B3LYP-D4_bonds_to_the_centre_Å": {"F": [1.901, 1.905], "O": [1.701, 1.702], "H₂O": [2.287, 2.291]}, "ωB97M-V_chemical_potential_less_that_with_no_outer_waters_kJ_per_mol": -0.4}], "the_first_cluster's_B3LYP-D4_atoms_Å": "Mo 0.000 0.000 0.000; F 0.289 -1.883 -0.026; F 0.597 1.789 -0.232; O -1.437 0.006 -0.912; O -0.516 0.176 1.611; O 2.172 -0.265 0.664; O 1.132 -0.066 -1.990; H 2.639 -0.966 0.124; H 2.742 0.543 0.657; H 1.217 -0.967 -2.397; H 2.055 0.332 -1.995; O -1.462 -2.432 -2.676; H -1.562 -1.588 -2.197; H -1.912 -2.288 -3.523; O 2.574 4.315 -0.229; H 1.738 4.496 0.281; H 3.116 5.111 -0.130; O 2.706 1.948 3.372; H 2.589 0.980 3.510; H 3.075 2.010 2.466; O 3.245 -2.247 -0.783; H 4.059 -2.008 -1.252; H 2.593 -2.439 -1.490; O 3.681 2.016 0.675; H 4.635 2.131 0.801; H 3.326 2.893 0.368; O 0.105 2.707 2.989; H -0.273 1.910 2.577; H 1.049 2.458 3.160; O 0.019 2.074 -3.432; H -0.064 1.863 -4.374; H 0.322 1.239 -3.010; O 2.386 3.489 -2.906; H 2.341 3.845 -1.990; H 1.502 3.095 -3.087; O 0.274 4.697 1.137; H 0.190 3.985 1.825; H 0.234 5.531 1.627; O 3.506 1.111 -2.094; H 3.709 1.329 -1.163; H 3.196 1.973 -2.469; O 2.230 -0.812 3.404; H 3.012 -1.349 3.604; H 2.199 -0.762 2.423; O 1.270 -2.609 -2.857; H 0.281 -2.674 -2.854; H 1.545 -2.760 -3.774"}, {"species": "[MoOF₂(OH)₂]⁻", "spin": "doublet", "spins_tried": ["doublet"], "ωB97M-V_⟨S²⟩": 0.755, "coordination_number": 5, "shape": "distorted trigonal bipyramidal", "opposite_each_other": ["F and F"], "bonds_to_the_centre": [{"donor": "F", "B3LYP-D4_lengths_Å": [1.958, 1.962], "ωB97M-V_bond_orders": [0.54, 0.53]}, {"donor": "O", "B3LYP-D4_lengths_Å": [1.692], "ωB97M-V_bond_orders": [1.79]}, {"donor": "OH", "B3LYP-D4_lengths_Å": [1.951, 1.951], "ωB97M-V_bond_orders": [0.7, 0.7]}], "ωB97M-V_charges_e": {"Mo": 1.89, "F, on average": -0.63, "O": -0.65, "OH, on average": -0.5}, "ωB97M-V_spin_on_the_centre": 0.96, "most_positive_proton": {"on": "O", "ωB97M-V_charge_e": 0.392, "B3LYP-D4_bond_length_Å": 0.972}, "ωB97M-V_levels_eV": {"highest filled": -8.566, "lowest empty": 0.572}, "ωB97M-V_dipole_D": 3.72, "ωB97M-V_SMD_solvation_energy_kJ_per_mol": -253.2, "B3LYP-D4_zero_point_energy_kJ_per_mol": 87.5, "symmetry_number": 2, "searched": {"relaxations by the learned potential": 264, "constitutions ranked by DFT": 17, "forms that DFT began to relax": 14}, "other_forms": [{"form": "[MoOF₂(OH)₂(H₂O)]⁻", "spin": "doublet", "shape": "octahedral", "donors": {"F": 2, "O": 1, "OH": 2, "H₂O": 1}, "free_energy_above_it_with_no_outer_waters_kJ_per_mol": {"ωB97M-V": 8.9, "PBE0-D3(BJ)": 14.4, "r²SCAN-D4": 8.5, "LC-ωPBE-D3(BJ)": 12.3}}], "B3LYP-D4_harmonic_wavenumbers_cm⁻¹": "102 198 210 231 251 262 266 395 403 499 525 593 611 795 804 972 3754 3756", "B3LYP-D4_atoms_Å": "Mo 0.000 0.000 0.000; F 1.160 0.339 -1.540; F -1.203 -1.072 1.120; O 0.088 1.461 0.847; O -1.424 -0.083 -1.331; O 1.355 -1.316 0.489; H -2.263 -0.417 -0.972; H 1.078 -1.895 1.218", "forms_compared_with_outer_waters": {"about": "Each is from its own search, and as DFT left it. Their free energies are by ωB97M-V and the learned potential's vibrations, and are unsure by about 10 kJ/mol. ", "forms": [{"form": "[MoOF₂(OH)₂]⁻", "spin": "doublet", "shape": "trigonal bipyramidal", "donors": {"F": 2, "O": 1, "OH": 2}, "free_energy_kJ_per_mol": 0}, {"form": "[MoOF₂(OH)₂(H₂O)]⁻", "spin": "doublet", "shape": "octahedral", "donors": {"F": 2, "O": 1, "OH": 2, "H₂O": 1}, "free_energy_kJ_per_mol": 1}]}, "its_clusters_with_outer_waters": [{"hydrogen_bonds_given_to_the_outer_waters": 2, "hydrogen_bonds_taken_from_them": 5, "ωB97M-V_charge_on_them_e": -0.15, "B3LYP-D4_bonds_to_the_centre_Å": {"F": [1.973, 2.0], "O": [1.688], "OH": [1.934, 1.935]}, "ωB97M-V_chemical_potential_less_that_with_no_outer_waters_kJ_per_mol": 6.2}], "the_first_cluster's_B3LYP-D4_atoms_Å": "Mo 0.000 0.000 0.000; F 1.151 1.116 -1.196; F -1.036 -1.508 0.739; O -0.291 1.151 1.200; O -1.217 -0.048 -1.503; O 1.571 -1.109 0.208; H -2.108 -0.464 -1.349; H 1.460 -2.043 0.521; O 3.437 -1.454 -1.741; H 2.805 -1.265 -1.000; H 3.043 -0.969 -2.506; O 0.108 -3.935 -2.721; H 1.057 -3.996 -2.472; H -0.009 -3.033 -3.098; O 5.910 -0.376 -1.176; H 5.031 -0.774 -1.387; H 6.546 -0.906 -1.679; O -0.189 3.245 -2.250; H 0.361 4.036 -2.152; H 0.353 2.512 -1.888; O 1.530 -3.830 0.750; H 2.025 -4.026 -0.077; H 0.608 -4.072 0.529; O -1.159 -4.004 -0.316; H -0.713 -3.956 -1.204; H -1.150 -3.083 0.022; O -0.271 -1.356 -3.681; H -0.661 -0.853 -2.917; H -0.898 -1.250 -4.412; O 2.730 -4.060 -1.770; H 3.425 -4.653 -2.090; H 3.090 -3.137 -1.846; O -2.499 3.275 -0.696; H -3.149 3.794 -1.191; H -1.687 3.295 -1.255; O -3.774 -3.817 -1.119; H -3.842 -4.209 -2.003; H -2.839 -3.985 -0.837; O -3.709 -1.071 -1.169; H -3.770 -2.059 -1.203; H -4.285 -0.756 -1.881; O 2.095 0.088 -3.598; H 1.814 0.627 -2.833; H 1.293 -0.450 -3.786"}], "run_times": ["a search by a learned potential (OrbMol-v2, with a cheap continuum), with single points by B3LYP-D4 in C-PCM water in PySCF, 2 runs (3 to 14 atoms): 18 to 106 s each on 8 vCPUs (AMD EPYC, Intel Xeon).", "relaxation of the likeliest forms by B3LYP-D4 in C-PCM water, in PySCF, 4 runs (11 atoms): 111 to 300 s each on 8 vCPUs (AMD EPYC, Intel Xeon).", "a search by a learned potential (OrbMol-v2, with a cheap continuum), with single points and forces by B3LYP-D4 in C-PCM water in PySCF, 2 runs (14 atoms): 150 to 219 s each on 8 vCPUs (AMD EPYC).", "relaxation of the likeliest forms by B3LYP-D4 in C-PCM water, in PySCF (3 atoms): 17 s on 4 vCPUs (AMD EPYC).", "vibrations by B3LYP-D4 in C-PCM water, in PySCF, 6 runs (2 to 11 atoms): 5 to 330 s each on 4 vCPUs (AMD EPYC, Intel Xeon).", "def2-TZVPD single points in PySCF, in four functionals in SMD water, and in ωB97M-V also in C-PCM and a vacuum, 9 runs (2 to 11 atoms): 5 to 329 s each on 4 vCPUs (AMD EPYC, Intel Xeon).", "a search for forms with more bound waters by a learned potential (OrbMol-v2, with a cheap continuum), with single points by B3LYP-D4 in C-PCM water in PySCF (14 atoms): 38 s on 8 vCPUs (AMD EPYC).", "a search of outer waters by a learned potential (OrbMol-v2, with a cheap continuum), 3 runs (44 to 47 atoms): 696 to 900 s each on 32 vCPUs (AMD EPYC).", "relaxation with outer waters by B3LYP-D4 in C-PCM water, in PySCF, 6 runs (44 to 47 atoms): 490 to 2,557 s each on 16 vCPUs (AMD EPYC, Intel Xeon).", "a search of outer waters by a learned potential (OrbMol-v2, with a cheap continuum), with a closed-shell stand-in for the centre, 3 runs (44 to 47 atoms): 662 to 1,062 s each on 32 vCPUs (AMD EPYC, Intel Xeon).", "vibrations with outer waters by B3LYP-D4 in C-PCM water, in PySCF, 4 runs (44 to 47 atoms): 1,323 to 1,873 s each on 32 vCPUs (AMD EPYC, Intel Xeon).", "def2-TZVPD single points in PySCF, in three functionals in SMD water, 3 runs (44 to 47 atoms): 947 to 1,499 s each on 16 vCPUs (AMD EPYC, Intel Xeon).", "a search by a learned potential (OrbMol-v2, with a cheap continuum and a closed-shell stand-in for the centre), with single points and forces by B3LYP-D4 in C-PCM water in PySCF (11 atoms): 233 s on 8 vCPUs (AMD EPYC).", "vibrations by B3LYP-D4 in C-PCM water, in PySCF (11 atoms): 147 s on 16 vCPUs (Intel Xeon).", "relaxation by B3LYP-D4 in C-PCM water, in PySCF (2 atoms): 17 s on 4 vCPUs (AMD EPYC)."]}